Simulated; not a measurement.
{"formula": "Cd2Mn2O7", "space_group": "P-1", "property": "altermagnetism and spin splitting", "method": {"name": "r²SCAN+U (U = 1.7 eV on Mn)", "program": "dft", "known_error": "Its classing of a given order agreed with a second analysis for all 137 antiferromagnets in our tests, so it is as sure as the calculated order and structure."}, "notes": ["These values belong to the calculated collinear order, which may well not be the real one, and another order would have others.", "The remaining notes are on the crystal's structure and ground state.", "In our tests on oxides, the gap in r²SCAN with a U missed measured ones by 0.5 eV on average, and was about as often too wide as too narrow.", "r²SCAN+U can choose the wrong magnetic order, or give one to a crystal that really has none."], "structure": {"cell": {"a": 6.545, "b": 6.844, "c": 6.932, "alpha": 83.6, "beta": 63.35, "gamma": 80.98}, "sites": [["Cd", "2i", 0.2438, 0.3431, 0.3367], ["Cd", "2i", 0.2449, 0.956, 0.7445], ["Mn", "2i", 0.2329, 0.4418, 0.8557], ["Mn", "2i", 0.2889, 0.8386, 0.2469], ["O", "2i", 0.0479, 0.4094, 0.1301], ["O", "2i", 0.1424, 0.67, 0.4274], ["O", "2i", 0.145, 0.9533, 0.1093], ["O", "2i", 0.2537, 0.2872, 0.678], ["O", "2i", 0.3485, 0.0086, 0.3738], ["O", "2i", 0.3813, 0.6382, 0.752], ["O", "2i", 0.4601, 0.288, 0.931]], "relaxed_in": "r²SCAN+U (U = 1.7 eV on Mn)", "starting_structure": "a guess, made by putting other elements into another crystal's structure, and relaxing or resizing it with learned potentials"}, "values": {"is_altermagnet": false, "largest_spin_moment_within_a_sphere_μB": 1.67}, "ground_state": {"method": "r²SCAN+U", "program": "dft", "energy_above_hull_meV_per_atom": 164, "magnetic_order": "antiferromagnetic"}, "notes_on_the_results": {"notes": ["In the calculated order, spins are opposed in all of the Mn1–Mn1 pairs at 2.84 Å and in none of the Mn1–Mn2 pairs at 3.23 Å. An element's sites are numbered as they come in the structure. The real crystal's pattern can be another.", "It isn't an altermagnet, since an inversion takes one spin's atoms to the other's, which makes the two spins' bands the same at every k-point. None of the orders that were searched is one."]}}